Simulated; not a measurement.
{"formula": "NaCoF3", "space_group": "Pnma", "property": "altermagnetism and spin splitting", "method": {"name": "r²SCAN+U (U = 2.3 eV on Co)", "program": "dft", "known_error": "Its classing of a given order agreed with a second analysis for all 137 antiferromagnets in our tests, and r²SCAN overstated the largest splitting by 40% in the one metal that we set against photoemission (Yang et al., arXiv:2405.12575)."}, "notes": ["A mean splitting is over a k-mesh with points where symmetry allows no splitting, which in our tests made it typically 5% too low, and can hide most of a small one.", "The remaining notes are on the crystal's structure and ground state.", "In our tests on five chlorides and bromides, the gap in r²SCAN with a U was up to 1.5 eV too narrow. We have tested no fluoride, whose gap may be several eV too narrow.", "r²SCAN+U can choose the wrong magnetic order, or give one to a crystal that really has none."], "structure": {"cell": {"a": 5.612, "b": 7.722, "c": 5.406}, "sites": [["Na", "4c", 0.0615, 0.25, 0.4858], ["Co", "4a", 0, 0, 0], ["F", "4c", 0.4549, 0.25, 0.6135], ["F", "8d", 0.1971, 0.5568, 0.6931]], "relaxed_in": "r²SCAN+U (U = 2.3 eV on Co)", "starting_structure": "a measured one from the Crystallography Open Database"}, "values": {"is_altermagnet": true, "largest_spin_moment_within_a_sphere_μB": 2.64, "wave_type": "d", "mean_splitting_in_the_top_1_eV_of_filled_states_eV": 0.004, "mean_splitting_in_the_bottom_1_eV_of_empty_states_eV": 0.002, "largest_splitting_in_those_filled_states_eV": 0.021, "is_clearly_below_other_sorts_of_order": true, "best_other_order_less_best_altermagnet_meV_per_magnetic_atom": 6.1}, "measured": ["Measured: ordered moment 3.4 μB (for Co, 4.2 K).", "Measured: ordered moment 2.89 μB (for Co, 4 K, powder neutron diffraction)."], "ground_state": {"method": "r²SCAN+U", "program": "dft", "energy_above_hull_meV_per_atom": 0, "magnetic_order": "antiferromagnetic"}, "notes_on_the_results": {"notes": ["In the calculated order, spins are opposed in all of the Co–Co pairs at 3.86 Å and in all at 3.90 Å. The real crystal's pattern can be another.", "It is an altermagnet, of d-wave type. No translation or inversion takes one spin's atoms to the other's, but a twofold screw rotation does. So the two spins' bands are split, with a sign that changes across two surfaces through Γ. Of the orders that were searched, the best that isn't an altermagnet lies 6.1 meV per Co higher. That compares the best order of each sort on the structure and k-points of the search's rougher runs, and so leaves out what each gains by relaxing. An order that alternates from cell to cell is no altermagnet. For each of the 7 distinct ways to double the cell, the one that is most like this order was also run, with no atom moved from this order's own relaxed structure. The lowest of those, which alternates across the (010) planes, lies 6.1 meV per Co higher. The energy that is given for the best other order counts the lowest of the doubled cells too.", "The splittings leave out spin–orbit coupling, and are between each band and the same band of the other spin at its k-point. The largest splitting found in the top 1 eV of the filled states is 0.021 eV, between −0.09 and −0.07 eV from the valence top, at a point near k = (0, 0.25, 0.17). Bands are paired in order of energy, which understates a splitting where they cross. Here k is in the reciprocal axes of the conventional cell."]}, "run_times": {"this_property": ["r²SCAN+U single point, 8 runs (spin-polarised): from 20 s (20 atoms, 128 k-points) to 87 s (40 atoms, 4×4×4 k-mesh) on 16 vCPUs (AMD EPYC), summing to 5.8 min."]}}